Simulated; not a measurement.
{"formula": "Mg3Ni3MnO8", "space_group": "R-3m", "property": "band gap", "method": {"name": "HSE06, without phonons or spin–orbit coupling", "program": "dft", "known_error": "In our tests on 44 magnetic insulators of 3d metals, HSE06 missed the measured gap, mostly an edge of absorption, by 0.7 eV on average, and was usually too wide."}, "notes": ["Whether the gap is direct is judged in the zone of the magnetic cell, which is twice as large as the crystal's primitive cell and folds its bands.", "Excitations within a partly filled d shell can absorb light far below this gap.", "The remaining notes are on the crystal's structure and ground state.", "r²SCAN+U can choose the wrong magnetic order, or give one to a crystal that really has none."], "structure": {"cell": {"a": 5.91, "c": 14.446}, "sites": [["Mg", "9d", 0.5, 0, 0.5], ["Ni", "9e", 0.5, 0, 0], ["Mn", "3a", 0, 0, 0], ["O", "6c", 0, 0, 0.249], ["O", "18h", 0.1519, 0.8481, 0.0766]], "relaxed_in": "r²SCAN+U (U = 2.4 eV on Ni and 1.7 eV on Mn)", "starting_structure": "a calculated one from the Alexandria database"}, "values": {"band_gap_eV": 3.83, "gap_type": "indirect", "least_direct_gap_eV": 4.0, "sizes_of_the_largest_moments_within_atomic_spheres_μB": {"Mn": 2.68, "Ni": 1.71, "O": 0.12}}, "ground_state": {"method": "r²SCAN+U", "program": "dft", "energy_above_hull_meV_per_atom": 8, "band_gap_eV": 2.68, "magnetic_order": "antiferromagnetic"}, "run_times": {"this_property": ["HSE06 single point with band energies (30 atoms, 36 k-points, bands at 2 k-points, spin-polarised): 86 s on 16 vCPUs (AMD EPYC)."]}}